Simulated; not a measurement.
{"formula": "Zr5RuCu4", "space_group": "P4/mmm", "property": "magnetic ground state among collinear orders", "method": {"name": "r²SCAN", "program": "dft", "known_error": "On metals with no moment on V to Ni or in an f shell in our tests, it told rightly whether a magnet has a net moment or is an antiferromagnet in 4 of 7, gave moments to 7 of 18 that have no magnetic order, and made weak magnets' moments several times too large. Its competing phases and elements may have used any of our builds. Put on one zero, their energies agreed within 0.13 meV per atom in nine of ten, but about one magnetic run in fifty ended in another state."}, "notes": ["The moments are spins alone, and a site's is that within a sphere whose radius is about 0.4 of its atom's shortest bond.", "A label such as Zr1 counts that element's sites, in the structure's order.", "r²SCAN can give a metal moments that are too large, or that the real one lacks, and can choose the wrong order."], "caution": "Some of these results are doubtful; see the notes after them.", "structure": {"cell": {"a": 3.262, "c": 16.297}, "sites": [["Zr", "1a", 0, 0, 0], ["Zr", "2g", 0, 0, 0.2008], ["Zr", "2g", 0, 0, 0.4002], ["Ru", "1d", 0.5, 0.5, 0.5], ["Cu", "2h", 0.5, 0.5, 0.0984], ["Cu", "2h", 0.5, 0.5, 0.3026]], "relaxed_in": "r²SCAN", "starting_structure": "a calculated one from the Alexandria database"}, "values": {"magnetic_order": "ferromagnetic", "kind_of_order_is_decided_in_this_method": false, "net_moment_μB_per_formula_unit": 2.56, "magnetisation_T": 0.17, "site_moments_μB": {"Zr1": 0.38, "Zr2": 0.43, "Zr3": 0.04, "Cu1": 0.1, "Cu2": 0.07}, "spin_polarisation_at_fermi_level_percent": -1, "list_of_orders": [{"order": "parallel spins", "energy_meV_per_magnetic_atom": 0}, {"order": "spins opposed in none of the Zr1–Zr1 pairs at 3.26 Å, none of the Zr1–Zr2 pairs at 3.27 Å and all of the Zr2–Zr2 pairs at 9.75 Å", "energy_meV_per_magnetic_atom": 0.8}, {"order": "spins opposed in none of the Zr1–Zr1 pairs at 3.26 Å, half of the Zr1–Zr2 pairs at 3.27 Å and all of the Zr2–Zr2 pairs at 9.75 Å", "energy_meV_per_magnetic_atom": 10.5}]}, "ground_state": {"method": "r²SCAN", "program": "dft", "energy_above_hull_meV_per_atom": 46}, "notes_on_the_results": {"notes": ["By their coarse meshes of k-points, the list's energies can be several meV off.", "The polarisation is averaged over about 0.1 eV, and is negative since it favours the minority spin.", "The magnetic order is undecided, since the lowest states are too close to rank with confidence. One of them has opposed spins and no net moment, and the values are for another.", "This is the lowest state found from 15 collinear starts. The list's distances and energies, per magnetic atom, are from rougher runs with fewer k-points, on the structure relaxed from parallel spins. With the full k-points, and relaxed only where that promised a gain, the best other state lies within 0.1 meV per magnetic atom of it. The list leaves out further states, from +20 up. The atoms that count as magnetic here are 3/5 of the Zr."]}}